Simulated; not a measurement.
{"formula": "ZrS", "space_group": "P4/nmm", "property": "vacancy", "of": {"defect": "Zr vacancy", "charge": 0}, "method": {"name": "r²SCAN supercell, relaxed in a fixed cell", "program": "dft", "known_error": "In 25 pure metals the vacancy's energy was 0.3 eV from the measured one on average and up to 1.1 eV off; no alloy or metallic compound was checked, and of magnetic compounds only two oxides, whose O vacancies were 0.3 and 0.9 eV too high."}, "notes": ["It is in a supercell of 48 atoms that repeats every 9.8 Å.", "In the compound the chemical potential of Zr is at most its element's, and wherever it is lower, the vacancy costs less by as much."], "values": {"formation_energy_with_its_atom_put_in_its_element_eV": 0.59, "the_same_with_no_atom_moved_eV": 0.77, "element_as": "ω-Zr (space group P6/mmm, lower in r²SCAN than its usual form)", "change_of_net_moment_muB": 0.0}, "structure": {"origin_choice": 2, "cell": {"a": 3.602, "c": 5.552}, "sites": [["Zr", "2c", 0.25, 0.25, 0.1861], ["S", "2c", 0.25, 0.25, 0.7036]], "relaxed_in": "r²SCAN", "starting_structure": "a calculated one from the Materials Project"}, "ground_state": {"method": "r²SCAN", "program": "dft", "energy_above_hull_meV_per_atom": 197, "magnetic_order": "none"}, "notes_on_the_results": {"notes": ["Relaxing moves the nearest atoms: 6 S by between 0.05 Å inwards and 0.08 Å outwards.", "A learned potential (PET-OMat) gave DFT its first guess, and found no other low minimum by pushing the atoms around this vacancy.", "The remaining notes are on the crystal's structure and ground state.", "The crystal lies 197 meV per atom above another structure of this formula, one built by analogy with a form of HfS, in space group P-6m2."]}, "run_times": {"this_property": ["The learned potential PET-OMat, relaxations of a supercell with a vacancy (47 atoms, 1 defect position): 29 s on 16 vCPUs (Intel Xeon).", "r²SCAN relaxation in a fixed cell, 2 runs (3×3×3 k-mesh): 61 s (48 atoms, 4 steps) and 86 s (47 atoms, 5 steps) on 16 vCPUs (AMD EPYC).", "r²SCAN single point, 5 runs: from 19 s (4 atoms, 2,160 k-points) to 4.2 min (47 atoms, 180 k-points) on 16 vCPUs (AMD EPYC), summing to 7.0 min.", "r²SCAN single point (4 atoms, 324 k-points): 6 s on 4 vCPUs (AMD EPYC).", "Together these used 2.7 vCPU-hours.", "Its runs, timed or not, include those on the perfect crystal, but not any shared ones behind its element's energy."]}}